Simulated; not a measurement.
{"formula": "Hg2Zn2OF6", "space_group": "Fd-3m", "property": "Bader charges", "method": {"name": "r²SCAN, with Bader's analysis of the density", "program": "our DFT code", "known_error": "In our tests on over 100 crystals, our DFT code's and VASP's mean charges of an element differed by 0.01 e in the median, and by about 0.3 e at most, in perchlorates, where our DFT code's match a calculation with all the electrons."}, "notes": ["A Bader charge is not an oxidation state: in a salt it's usually smaller, and in an alloy it also counts how the atoms share the space.", "Our own script averages the atoms' charges, and gives any maximum of the density on a bond between two like atoms of a non-metal or metalloid to those atoms.", "The values leave out spin–orbit coupling.", "The remaining notes are on the crystal's structure and ground state.", "The gap of a halide in r²SCAN is typically 25 to 35% too narrow, by our tests.", "With spin–orbit coupling a gap in r²SCAN is usually too narrow, so it needn't be nearer the real one than the gap without."], "values": {"mean_charges_e": {"Hg": 1.22, "Zn": 1.52, "O": -0.93, "F": -0.76}, "mean_basin_volumes_Å3": {"Hg": 18.4, "Zn": 8.3, "O": 13.3, "F": 12.5}}, "structure": {"origin_choice": 2, "cell": {"a": 10.426}, "sites": [["Hg", "16c", 0, 0, 0], ["Zn", "16d", 0.5, 0.5, 0.5], ["O", "8a", 0.125, 0.125, 0.125], ["F", "48f", 0.4246, 0.125, 0.125]], "relaxed_in": "r²SCAN", "starting_structure": "a measured one from the Crystallography Open Database"}, "ground_state": {"method": "r²SCAN", "program": "our DFT code", "energy_above_hull_meV_per_atom": 0, "magnetic_order": "none"}, "run_times": {"this_property": ["Our DFT code, r²SCAN single point with Bader charges (22 atoms, 5×5×5 k-mesh): 17 s on 4 vCPUs (AMD EPYC)."]}}